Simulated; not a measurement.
{"series": "on bare Ta(110): W(CO)₆ loses one CO after another, the first as it arrives from the gas", "what_changes": "the number of ligands already lost", "about": "These values are gathered from the members' own records, and the series may have further members that aren't given here. A pair of members is compared in the methods that have both. The methods disagree on it if two put it in opposite orders, each by more than any stated margin, and it's otherwise too close to tell if one is within that margin. Signs are counted likewise. A percentage is null where the mean size is within the margin. Agreement between methods doesn't show that they're right.", "quantities": [{"quantity": "the reaction energy, in eV", "methods_and_checks": [{"for": ["0"], "about": "Plane-wave PAW DFT on slabs in the DFT code, with no zero-point terms. A learned potential proposed the structures, r²SCAN+rVV10 converged them, and any other method is a single point on those. This sort of step missed our check against measurements. Against 10 barriers from the gas to the dissociation of H₂, CH₄ and NH₃ on elemental metals, derived from experiments, r²SCAN+rVV10 was off by 0.34 eV on average (55% of their mean size), and too low in 9. Of 24 differences over 0.3 eV between those cases, r²SCAN+rVV10 had the right sign in 24, and was off by 0.26 eV (35%) on average. Most of the references are for a rigid face, where ours relaxes. That of H₂ on Ru is on the way in from the gas, where ours is a later saddle. No precursor was checked. RPBE has no dispersion term, so can put a state that dispersion binds, as it does a large adsorbed molecule, far too high. The methods' agreement is therefore also counted without it."}, {"for": ["1"], "about": "Plane-wave PAW DFT on slabs in the DFT code, with no zero-point terms. A learned potential proposed the structures, r²SCAN+rVV10 converged them, and any other method is a single point on those. This sort of step hasn't been checked against measurements. Where 17 of our saddles' energies from the gas were set against experiments, mostly for small molecules on silicon and metals, r²SCAN+rVV10 was off by 0.38 eV on average (70% of their mean size), and too low in 16. On the same structures the error was 0.30 eV (55%) in rev-vdW-DF2, 0.28 eV (51%) in RPBE. RPBE has no dispersion term, so can put a state that dispersion binds, as it does a large adsorbed molecule, far too high. The methods' agreement is therefore also counted without it."}], "members": [{"member": "0", "r²SCAN+rVV10": -9.79, "rev-vdW-DF2": -8.12, "RPBE": -5.14}, {"member": "1", "note": "Its own record lists a doubt. It counts from a metastable form of the surface, which other members may not.", "r²SCAN+rVV10": -0.97, "rev-vdW-DF2": -0.62, "RPBE": -0.36}], "agreement": {"margin": 0.03, "all methods but RPBE": {"on_each_member's_sign": {"agree": 2, "disagree": 0}, "on_each_pair's_order": {"agree": 1, "disagree": 0}}, "all methods": {"on_each_member's_sign": {"agree": 2, "disagree": 0}, "on_each_pair's_order": {"agree": 1, "disagree": 0}}, "rev-vdW-DF2 against r²SCAN+rVV10": {"on_each_member's_sign": {"agree": 2, "disagree": 0}, "on_each_pair's_order": {"agree": 1, "disagree": 0}, "mean_difference": 1.01, "mean_absolute_difference_as_percent_of_the_mean_size": 18.8, "mean_absolute_difference_in_changes_between_members_as_percent_of_their_mean_size": 15.0}, "RPBE against r²SCAN+rVV10": {"on_each_member's_sign": {"agree": 2, "disagree": 0}, "on_each_pair's_order": {"agree": 1, "disagree": 0}, "mean_difference": 2.63, "mean_absolute_difference_as_percent_of_the_mean_size": 48.9, "mean_absolute_difference_in_changes_between_members_as_percent_of_their_mean_size": 45.8}}}]}